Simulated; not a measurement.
{"formula": "Al2GeTe", "space_group": "I-42d", "property": "Raman spectrum", "method": {"name": "harmonic modes at Γ, from force constants by displacements in r²SCAN+rVV10, and Born charges and Raman tensors by perturbation theory in r²SCAN, with Placzek's formula for a powder's areas at 532 nm and 300 K, off resonance", "program": "The DFT code, with our own scripts for the modes, their symmetries and their areas", "known_error": "In our tests on 40 insulators, half of 110 measured Raman lines were met within 1.4%, and nine in ten within 7%; the line of largest area was the one that is measured strongest in 8 of 10 crystals (whose spectra we took from memory), and no efficiency was set against a measured one."}, "notes": ["Strongest means of largest area. Widths aren't calculated, and a narrow line may stand taller.", "Only a few kinds of bond are examined in naming a mode's motion, so it may also stretch others.", "Stability away from Γ wasn't calculated.", "The values leave out spin–orbit coupling.", "The remaining notes are on the crystal's structure and ground state.", "The gap in r²SCAN+rVV10 is typically 20 to 30% too narrow, by our tests.", "With spin–orbit coupling a gap in r²SCAN+rVV10 is usually too narrow, so it needn't be nearer the real one than the gap without."], "caution": "Some of these results are doubtful; see the notes after them.", "structure": {"cell": {"a": 5.963, "c": 11.924}, "sites": [["Al", "8d", 0.207, 0.25, 0.125], ["Ge", "4a", 0, 0, 0], ["Te", "4b", 0, 0, 0.5]], "relaxed_in": "r²SCAN+rVV10", "starting_structure": "a calculated one from the Alexandria database"}, "values": {"lines_allowed_by_symmetry": 13, "strongest_line_cm-1": 293, "strongest_line_percent_of_area": 48, "strongest_line_efficiency_1e-9_per_cm_per_sr": 2000, "total_efficiency_1e-9_per_cm_per_sr": 4100, "lines": [{"frequency_cm-1": 75, "symmetry": "E", "area_percent_of_strongest": 3, "kinetic_energy_and_motion": "Te 60%, Al 22%, Ge 18%"}, {"frequency_cm-1": 102, "symmetry": "B1", "area_percent_of_strongest": 9, "kinetic_energy_and_motion": "Te 75%"}, {"frequency_cm-1": 105, "symmetry": "E", "area_percent_of_strongest": 29, "kinetic_energy_and_motion": "Ge 52%, Al 25%, Te 23%"}, {"frequency_cm-1": 108, "symmetry": "B2", "area_percent_of_strongest": 16, "kinetic_energy_and_motion": "Ge 46%, Te 36%, Al 17%"}, {"frequency_cm-1": 151, "symmetry": "E", "area_percent_of_strongest": 11, "kinetic_energy_and_motion": "Ge 50%, Te 40%"}, {"frequency_cm-1": 172, "symmetry": "B1", "area_percent_of_strongest": 1, "kinetic_energy_and_motion": "Ge 56%, Te 24%, Al 20%"}, {"frequency_cm-1": 224, "symmetry": "E", "area_percent_of_strongest": "<1", "kinetic_energy_and_motion": "Al 76%, Te 23%"}, {"frequency_cm-1": 239, "symmetry": "B2", "area_percent_of_strongest": "<1", "kinetic_energy_and_motion": "Al 87%"}, {"frequency_cm-1": 293, "symmetry": "A1", "area_percent_of_strongest": 100, "kinetic_energy_and_motion": "Al 100%"}, {"frequency_cm-1": 298, "symmetry": "E", "area_percent_of_strongest": 6, "kinetic_energy_and_motion": "Al 70%, Ge 26%; stretches Al–Ge"}, {"frequency_cm-1": 302, "symmetry": "B1", "area_percent_of_strongest": 4, "kinetic_energy_and_motion": "Al 68%, Ge 31%; stretches Al–Ge"}, {"frequency_cm-1": 373, "symmetry": "E", "area_percent_of_strongest": 19, "kinetic_energy_and_motion": "Al 76%, Ge 24%; stretches Al–Ge"}, {"frequency_cm-1": 390, "symmetry": "B2", "area_percent_of_strongest": 9, "kinetic_energy_and_motion": "Al 75%, Ge 25%; stretches Al–Ge"}], "optical_modes_by_where_symmetry_allows_them": {"Raman": "A1 + 3B1", "Raman and infrared": "3B2 + 6E", "neither Raman nor infrared": "2A2"}, "mean_electronic_permittivity": 10.04}, "ground_state": {"method": "r²SCAN+rVV10", "program": "dft", "energy_above_hull_meV_per_atom": 0, "magnetic_order": "none"}, "notes_on_the_results": {"notes": ["In the vibration at 293 cm⁻¹, with the largest move of an atom taken as 0.1 Å, the first-order changes of length include +0.05 Å for Al–Ge (2.44 Å long) and −0.06 Å for Al–Te (2.74 Å long).", "With a least direct gap of only 1.30 eV in r²SCAN+rVV10, the Raman strengths are rough, and in our test a gap of 1.2 eV gave ZnO the wrong strongest line. They grow fast as a gap narrows, so any error in the gap shows in them, and a laser of 2.33 eV that is near the real gap, or above it, gives other strengths, by resonance.", "Polar modes are given at their transverse frequencies, with only the Raman area that is scattered within about 15 cm⁻¹ of those. Their longitudinal and oblique waves scatter at other frequencies, up to 404 cm⁻¹, and are left out of the lines, the total and the shares."]}, "run_times": {"this_property": ["r²SCAN+rVV10 finite-difference Γ-point phonons with their ground state (8 atoms, 147 k-points): 5 s on one H100 GPU.", "r²SCAN DFPT permittivity and Born charges with their ground state (8 atoms, 147 k-points, further k-points of its own for the field's response): 36 s on 4 vCPUs (AMD EPYC 9R45).", "r²SCAN DFPT Raman tensors and χ⁽²⁾ with their ground state (8 atoms, 4×4×4 k-mesh, 10×10×10 k-mesh for the density and further k-points of its own for the field's response): 9.6 min on 16 vCPUs (Intel Xeon).", "Together these used 2.6 vCPU-hours and 5 s of an H100."]}}